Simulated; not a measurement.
{"material": "amorphous SiO₂/largely crystalline HfO₂ with an oxide layer of 75% Sr and 25% Ge", "family": "dipole layers between amorphous silica and largely crystalline hafnia", "design": {"dopant": "Ge", "codopant": "Sr", "share": 75}, "added_cations_1e14_per_cm2": {"Ge": 1.81, "Sr": 5.44}, "method": "Learned potentials made this structure. NEP89 quenched the two films, and PET-MAD relaxed them, and then, with every mass set to 25 u, melted the middle of the stack at 5000 K, held it at 3200 K for 4.5 ps, cooled it to 1400 K in 9 ps and then to 100 K, and relaxed it. r²SCAN at 500 eV (PAW, Γ point, dipole correction) then relaxed it for up to 12 steps, towards 0.12 eV/Å. Atoms tagged 0 stayed where the potentials put them, and those tagged 2 moved as one body. The undoped stacks' and crystalline oxides' values were calculated beforehand in the DFT code, with the same PAW files. A threshold shift is the vacuum step of a blank, which is the same stack with a layer of HfO₂, less this stack's.", "check_against_measurements": "This method missed its check: for six elements, differences between mean shifts were 0.32 V off, where 0.25 was allowed and predicting no change gives 0.44. That supports a large change's direction, and not its size. The other quantities are unchecked. No measured shift was compared for Ge. Measured with Sr alone, in other stacks: the most negative of five caps of unknown dose (Kirsch et al., Applied Physics Letters, 2008), whose shifts were 0.25 to 0.6 V in size (Sivasubramani et al., VLSI Symposium 2007).", "limits": "There is no silicon channel, gate metal or fixed charge, and the layer was put at the interface by hand. The potentials have no explicit long-range electrostatics. PET-MAD's energies favour large dipoles more than r²SCAN's do, so it probably exaggerates differences between layers. The slab's free faces can set its gap. The melt's height is fixed by an assumed volume for each oxide, which the added thickness mostly repeats.", "note": "This is one small glass. Its step scatters from glass to glass by 0.6 to 1.2 V, depending on the layer, so only the mean of many is a prediction. A state's shares are as the DFT code divides it among the atoms, and another division would give other shares.", "zero_of_the_shifts": "The blank only adds HfO₂ to HfO₂, which should shift nothing, yet its vacuum step lies 0.26 ± 0.05 V from that of the stack with no layer, for an unknown cause. So the zero of these shifts is unsure by about that much, and those from the blank were mostly more negative than the measured ones.", "threshold_shift_of_all_cells_V": {"mean": -0.923, "standard_error": 0.083, "cells": 128, "mean_from_the_stack_with_no_layer": -0.659}, "r2SCAN": {"vacuum_step_hafnia_less_silica_eV": -0.08, "slab_gap_eV": 4.019, "highest_filled_state_shares": {"Si": 0.0, "O": 0.96, "Hf": 0.04, "Ge": 0.0, "Sr": 0.0}, "lowest_empty_state_shares": {"Si": 0.16, "O": 0.65, "Hf": 0.03, "Ge": 0.02, "Sr": 0.14}, "threshold_shift_V": -1.52, "largest_force_left_eV_per_angstrom": 0.552, "dopants": {"Ge": {"effective_coordination_number": 3.95, "oxygen_bond_angstrom": 1.746, "share_of_its_oxygens_on_Si": 0.0, "share_of_its_oxygens_on_Hf": 0.75}, "Sr": {"effective_coordination_number": 4.54, "oxygen_bond_angstrom": 2.483, "share_of_its_oxygens_on_Si": 0.35, "share_of_its_oxygens_on_Hf": 0.57}}, "Si_O_Si_bridges": 46, "oxygens_on_one_Si": 4, "O_O_bonds": 0}, "structure_from_the_learned_potentials": {"cell_angstrom": [10.5, 10.5, 29.0], "elements": "Si Si Si Si O Si O O O O O O O O Si O Si O O O O Si Si O Si O Si Si O Si O Si O O Si O O Si Si O Si O O O Si O Si O O O O O O O O Si O O O Si O O O O O O Si O O O Si O O O O Hf Hf Hf O O Hf O Hf O Hf O O Hf O O Hf Hf O O Hf Hf O O Hf Hf O O O O Hf O O Hf O Hf O O Hf O O O O O O O Hf O O O O Hf Hf O O O O O Hf Hf O O O O O O O O Hf Hf Ge Sr Sr Sr O O O O O O Sr Sr O Sr O O O Ge", "tags": "101101010100101010011001100100000010100100011100110111110010110101011110122222222111122111122121111111221112212121212212111211212211122212122222111111111111111111", "positions_angstrom": [[5.498, 9.229, 11.767], [0.029, 0.477, 6.346], [5.507, 2.967, 12.217], [1.463, 0.963, 10.026], [0.359, 4.674, 5.706], [8.427, 2.864, 11.533], [9.82, 3.483, 7.728], [8.687, 1.316, 11.815], [0.684, 6.24, 7.916], [5.959, 7.721, 11.725], [0.181, 1.954, 5.694], [3.672, 9.9, 7.998], [10.265, 7.395, 10.347], [10.15, 7.222, 5.717], [4.582, 3.97, 9.647], [7.643, 7.976, 5.795], [10.372, 6.106, 9.318], [6.54, 6.491, 7.593], [8.519, 3.264, 5.426], [6.856, 10.066, 12.166], [1.342, 8.588, 12.31], [5.299, 6.483, 8.605], [2.772, 0.63, 7.396], [4.611, 4.262, 12.647], [8.288, 10.273, 11.484], [7.267, 3.893, 7.648], [9.726, 9.904, 8.866], [3.171, 4.876, 12.118], [4.418, 3.445, 8.097], [9.18, 8.419, 6.222], [9.658, 9.838, 5.546], [4.358, 3.107, 6.526], [4.987, 6.878, 5.514], [2.139, 1.494, 8.624], [0.644, 3.709, 11.288], [1.559, 10.446, 6.554], [4.0, 9.298, 12.558], [0.732, 6.16, 6.286], [6.57, 6.749, 6.005], [5.243, 7.992, 9.061], [3.713, 6.039, 6.177], [9.44, 8.628, 7.841], [3.912, 6.239, 7.781], [5.22, 2.801, 10.586], [4.212, 9.174, 9.332], [2.87, 6.18, 12.922], [8.556, 4.02, 8.603], [9.779, 0.637, 7.79], [5.458, 1.833, 13.275], [9.626, 6.866, 12.871], [2.232, 6.563, 5.784], [0.657, 2.242, 10.582], [5.623, 5.288, 9.66], [9.472, 9.366, 12.146], [8.352, 3.192, 9.957], [10.338, 7.943, 11.95], [7.074, 5.351, 5.355], [8.817, 5.601, 8.926], [9.72, 3.665, 12.166], [9.993, 3.36, 6.117], [0.489, 4.887, 10.201], [5.058, 10.062, 10.38], [3.708, 4.437, 5.829], [0.574, 10.121, 9.715], [3.584, 1.677, 6.438], [1.846, 3.858, 12.322], [7.146, 3.866, 6.023], [3.312, 4.625, 10.435], [2.934, 8.578, 10.168], [8.449, 10.011, 9.879], [2.669, 9.258, 11.616], [5.812, 2.971, 5.793], [2.624, 5.382, 18.09], [0.756, 6.645, 23.592], [7.76, 6.644, 23.585], [4.26, 0.026, 22.115], [6.009, 2.69, 23.215], [7.759, 0.028, 22.116], [6.009, 4.161, 21.823], [9.511, 6.689, 21.63], [9.508, 2.69, 23.222], [6.104, 3.022, 17.843], [4.318, 9.443, 18.439], [9.573, 5.751, 17.958], [1.069, 8.997, 17.524], [6.01, 6.688, 21.63], [9.51, 4.161, 21.831], [4.396, 4.242, 18.234], [8.876, 1.464, 14.876], [4.336, 5.484, 19.98], [7.634, 9.499, 18.313], [7.76, 5.276, 22.112], [7.755, 3.838, 23.643], [0.764, 5.574, 19.979], [0.759, 5.278, 22.118], [7.813, 4.314, 18.096], [0.792, 2.87, 19.76], [4.297, 8.04, 19.891], [0.74, 4.339, 18.323], [2.381, 1.468, 19.456], [4.199, 2.731, 19.541], [7.782, 2.826, 19.679], [2.506, 1.441, 21.633], [2.508, 9.414, 21.831], [9.527, 1.744, 19.498], [0.662, 0.357, 19.912], [0.296, 10.354, 16.091], [0.757, 0.028, 22.118], [6.011, 1.438, 21.632], [6.072, 6.869, 19.525], [2.505, 6.692, 21.634], [9.497, 8.521, 18.002], [4.259, 5.276, 22.114], [5.977, 5.533, 17.994], [4.261, 6.643, 23.588], [5.898, 0.299, 18.002], [9.508, 9.412, 21.826], [4.26, 3.836, 23.641], [4.216, 0.263, 20.01], [6.01, 9.41, 21.826], [6.042, 1.692, 19.482], [7.717, 0.266, 19.988], [7.789, 5.544, 19.903], [0.758, 1.395, 23.593], [7.87, 4.449, 16.057], [9.587, 7.05, 19.516], [2.509, 2.69, 23.218], [0.971, 8.008, 19.383], [7.758, 9.086, 23.643], [0.756, 9.088, 23.644], [7.776, 8.052, 19.776], [2.982, 8.014, 17.671], [2.64, 6.85, 19.497], [2.508, 7.94, 23.219], [4.26, 9.085, 23.642], [0.759, 3.838, 23.645], [6.0, 8.272, 17.969], [7.759, 1.395, 23.592], [0.863, 7.746, 16.029], [4.258, 1.394, 23.587], [2.509, 4.162, 21.829], [9.508, 1.441, 21.636], [6.009, 7.938, 23.215], [9.508, 7.939, 23.216], [2.368, 3.166, 16.015], [2.712, 6.431, 15.478], [9.786, 3.65, 14.935], [7.497, 6.114, 11.596], [1.165, 4.508, 16.118], [2.572, 0.009, 17.985], [2.226, 2.756, 17.747], [2.289, 0.37, 11.323], [3.993, 3.868, 16.094], [9.606, 3.181, 17.89], [0.702, 0.412, 13.785], [6.255, 2.51, 15.462], [1.755, 2.157, 14.798], [9.064, 7.184, 15.886], [7.129, 3.569, 12.217], [8.836, 0.724, 17.82], [7.954, 9.458, 16.108], [9.102, 0.286, 16.129]]}, "structure_after_r2SCAN": {"cell_angstrom": [10.5, 10.5, 29.0], "elements": "Si Si Si Si O Si O O O O O O O O Si O Si O O O O Si Si O Si O Si Si O Si O Si O O Si O O Si Si O Si O O O Si O Si O O O O O O O O Si O O O Si O O O O O O Si O O O Si O O O O Hf Hf Hf O O Hf O Hf O Hf O O Hf O O Hf Hf O O Hf Hf O O Hf Hf O O O O Hf O O Hf O Hf O O Hf O O O O O O O Hf O O O O Hf Hf O O O O O Hf Hf O O O O O O O O Hf Hf Ge Sr Sr Sr O O O O O O Sr Sr O Sr O O O Ge", "tags": "101101010100101010011001100100000010100100011100110111110010110101011110122222222111122111122121111111221112212121212212111211212211122212122222111111111111111111", "positions_angstrom": [[5.498, 9.314, 11.866], [0.029, 0.477, 6.346], [5.433, 2.947, 12.112], [1.5, 0.96, 10.023], [0.359, 4.674, 5.706], [8.443, 2.845, 11.496], [9.82, 3.483, 7.728], [8.838, 1.289, 11.742], [0.684, 6.24, 7.916], [6.029, 7.85, 12.11], [0.181, 1.954, 5.694], [3.672, 9.9, 7.998], [10.319, 7.383, 10.348], [10.15, 7.222, 5.717], [4.602, 3.97, 9.602], [7.643, 7.976, 5.795], [10.333, 6.12, 9.296], [6.54, 6.491, 7.593], [8.519, 3.264, 5.426], [6.828, 10.274, 12.118], [1.299, 8.613, 12.271], [5.299, 6.483, 8.605], [2.772, 0.63, 7.396], [4.678, 4.388, 12.461], [8.298, 10.265, 11.475], [7.267, 3.893, 7.648], [9.726, 9.904, 8.866], [3.227, 5.046, 11.906], [4.418, 3.445, 8.097], [9.18, 8.419, 6.222], [9.658, 9.838, 5.546], [4.358, 3.107, 6.526], [4.987, 6.878, 5.514], [2.139, 1.494, 8.624], [0.68, 3.814, 11.191], [1.559, 10.446, 6.554], [3.951, 9.345, 12.608], [0.732, 6.16, 6.286], [6.57, 6.749, 6.005], [5.254, 7.984, 9.102], [3.713, 6.039, 6.177], [9.44, 8.628, 7.841], [3.912, 6.239, 7.781], [5.186, 2.753, 10.505], [4.213, 9.162, 9.347], [3.119, 6.484, 12.497], [8.556, 4.02, 8.603], [9.779, 0.637, 7.79], [5.145, 1.861, 13.178], [9.794, 6.794, 12.977], [2.232, 6.563, 5.784], [0.843, 2.266, 10.69], [5.596, 5.278, 9.629], [9.36, 9.243, 12.161], [8.329, 3.102, 9.901], [10.315, 7.888, 11.949], [7.074, 5.351, 5.355], [8.817, 5.601, 8.926], [9.743, 3.719, 11.994], [9.993, 3.36, 6.117], [0.536, 4.854, 10.011], [5.038, 10.034, 10.419], [3.708, 4.437, 5.829], [0.561, 10.156, 9.723], [3.584, 1.677, 6.438], [1.802, 4.228, 12.247], [7.146, 3.866, 6.023], [3.275, 4.584, 10.304], [2.926, 8.557, 10.15], [8.442, 9.989, 9.864], [2.659, 9.2, 11.613], [5.812, 2.971, 5.793], [2.774, 6.257, 17.391], [0.901, 7.476, 22.898], [7.904, 7.475, 22.891], [4.404, 0.857, 21.421], [6.153, 3.521, 22.521], [7.903, 0.859, 21.422], [6.153, 4.992, 21.128], [9.656, 7.52, 20.936], [9.652, 3.521, 22.528], [6.282, 3.848, 17.12], [4.463, 10.272, 17.795], [9.739, 6.619, 17.247], [1.234, 9.883, 16.959], [6.154, 7.519, 20.935], [9.654, 4.992, 21.137], [4.54, 5.062, 17.542], [8.956, 2.404, 14.385], [4.486, 6.327, 19.276], [7.784, 10.329, 17.695], [7.904, 6.106, 21.418], [7.899, 4.669, 22.948], [0.906, 6.413, 19.275], [0.904, 6.108, 21.424], [7.926, 5.202, 17.384], [0.917, 3.725, 19.04], [4.447, 8.885, 19.241], [0.895, 5.196, 17.62], [2.545, 2.317, 18.782], [4.399, 3.582, 18.891], [7.931, 3.712, 18.986], [2.65, 2.272, 20.938], [2.652, 10.245, 21.137], [9.675, 2.632, 18.834], [0.804, 1.205, 19.166], [0.428, 11.243, 15.573], [0.901, 0.859, 21.424], [6.155, 2.269, 20.938], [6.207, 7.703, 18.845], [2.65, 7.523, 20.94], [9.637, 9.417, 17.375], [4.403, 6.107, 21.42], [6.102, 6.382, 17.29], [4.405, 7.474, 22.894], [6.018, 1.155, 17.295], [9.652, 10.243, 21.132], [4.404, 4.666, 22.946], [4.373, 1.115, 19.319], [6.154, 10.241, 21.131], [6.204, 2.556, 18.821], [7.813, 1.116, 19.314], [7.936, 6.379, 19.16], [0.903, 2.226, 22.899], [7.914, 5.612, 15.274], [9.736, 7.886, 18.838], [2.653, 3.521, 22.524], [1.12, 8.848, 18.746], [7.902, 9.917, 22.949], [0.9, 9.919, 22.949], [7.914, 8.88, 19.127], [3.135, 8.874, 17.034], [2.792, 7.686, 18.83], [2.652, 8.771, 22.525], [4.404, 9.916, 22.948], [0.903, 4.669, 22.951], [6.15, 9.12, 17.307], [7.903, 2.226, 22.898], [1.009, 8.664, 15.435], [4.402, 2.224, 22.893], [2.653, 4.993, 21.135], [9.653, 2.272, 20.942], [6.154, 8.769, 22.521], [9.652, 8.77, 22.522], [2.618, 3.982, 15.389], [2.808, 7.277, 14.913], [9.924, 4.63, 14.401], [6.621, 5.879, 13.245], [1.382, 5.279, 15.449], [2.753, 0.886, 17.302], [2.506, 3.665, 17.15], [2.352, 0.333, 11.271], [4.195, 4.784, 15.423], [9.727, 4.073, 17.122], [0.995, 1.092, 13.335], [6.401, 2.26, 15.184], [2.169, 2.706, 14.38], [9.228, 8.069, 15.258], [7.09, 3.415, 12.224], [8.906, 1.617, 17.212], [8.031, 10.419, 15.471], [9.264, 1.181, 15.554]]}, "run_times": ["melt and quench of 2 cells with the learned potential PET-MAD, 64 runs (162 atoms): 2,434 to 6,188 s each on 4 vCPUs (AMD EPYC, Intel Xeon).", "r²SCAN relaxation, 128 runs (162 atoms): 106 to 1,242 s each on 16 vCPUs (AMD EPYC, Intel Xeon).", "HSE06 single point, 4 runs (162 atoms): 413 to 866 s each on 16 vCPUs (AMD EPYC, Intel Xeon)."]}